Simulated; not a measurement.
{"formula": "CoGe", "space_group": "P2_13", "property": "relaxed structure and formation energy", "method": {"name": "r²SCAN", "program": "dft", "known_error": "On magnetic metals in our tests, it missed measured formation enthalpies by 0.08 eV per atom and volumes by 2% on average."}, "notes": ["A learned potential took the relaxation's first steps, and DFT finished it. No distortion of lower symmetry was looked for, except any that an order of spins or orbitals brings, so the crystal may be unstable against one.", "The hull is built from a list of measured and predicted phases of these elements, in the same method. Most of those were relaxed by a learned potential and then loosely by DFT, which in a few left the potential's cell as it was.", "In our tests the cohesive energies of 22 transition metals missed by 0.4 eV per atom on average, and a compound carries its elements' errors in proportion.", "The states at the Fermi level are averaged over about 0.1 eV.", "The formation energy is relative to ferromagnetic fcc Co (lower in r²SCAN than its usual form) and diamond Ge.", "A real form can lie above another if it is made at high pressure or temperature. DFT can also misrank two forms, as r²SCAN puts rutile above anatase, and hcp Co above bcc.", "r²SCAN puts the magnetic metals Cr, Fe and Co too low in energy beside many of their compounds, so one that has been made can seem unstable, most of all where that element is among its competing phases. In our tests, the formation energies of CoSb, Co₂P, Zr₂Co, HfCo₂, FeGe, FeSi and Cr₃Si lay about 0.1 to 0.2 eV per atom above measured ones, but those of Pt's alloys with Cr or Fe (CrPt₃, FePt, FePt₃ and Fe₃Pt) lay about as far below."], "caution": "Some of these results are doubtful; see the notes after them.", "values": {"formation_energy_eV_per_atom": -0.021, "energy_above_hull_meV_per_atom": 84, "cohesive_energy_eV_per_atom": 4.32, "band_gap_eV": 0.0, "states_at_fermi_level_per_eV_per_atom": 0.25, "unenhanced_sommerfeld_coefficient_mJ_per_K2_per_mol_of_atoms": 0.59, "density_g_per_cm3": 9.05, "volume_Å3_per_atom": 12.07, "magnetic_order": "antiferromagnetic", "kind_of_order_is_decided_in_this_method": false, "net_moment_μB_per_formula_unit": 0.0, "dimensions_of_bonding": 3, "is_polar": false, "nearest_neighbours_Å": {"Co–Ge": 2.36}, "neighbours": {"Co": "7 Ge (1 at 2.36, 3 at 2.38 and 3 at 2.58 Å) and 6 Co at 2.81 Å", "Ge": "7 Co (1 at 2.36, 3 at 2.38 and 3 at 2.58 Å) and 6 Ge at 2.85 Å"}, "lowest_mixture_of_other_formulas": [{"formula": "Co4Ge5", "space_group": "P-4c2", "share_of_atoms": 0.643, "formation_energy_eV_per_atom": -0.02, "structure_is_by_analogy": true}, {"formula": "Co3Ge2", "space_group": "R-3m", "share_of_atoms": 0.357, "formation_energy_eV_per_atom": -0.025, "structure_is_from": "OQMD"}], "energy_above_that_mixture_meV_per_atom": 1}, "measured": ["Measurements find no magnetic order, down to 2.5 K, by magnetic susceptibility, on a polycrystal (DiTusa et al., arXiv:1407.2968, 2014).", "Measured: band gap 0 eV (metallic, no gap).", "Measured on CoGe (Ni3Sn4 type, C2/m): density 8.24 g/cm³ (pycnometric)."], "structure": {"cell": {"a": 4.587}, "sites": [["Co", "4a", 0.1138, 0.1138, 0.1138], ["Ge", "4a", 0.4103, 0.4103, 0.4103]], "relaxed_in": "r²SCAN", "before_relaxation": {"source": "a calculated one from the Materials Project", "space_group": "P2_13", "cell": {"a": 4.579}, "sites": [["Co", "4a", 0.1132, 0.1132, 0.1132], ["Ge", "4a", 0.4102, 0.4102, 0.4102]]}}, "notes_on_the_results": {"notes": ["The crystal lies 84 meV per atom above another structure of this formula, one built by analogy with a form of NiGe, in space group Pnma. That structure has a formation energy of −0.104 eV per atom and 13.1 Å³ per atom, and is listed with 8 atoms in its primitive cell. On its own mesh of k-points, that structure's gap is 0.2 eV in r²SCAN (a full calculation may find another magnetic order, and a gap that differs by about 1 eV).", "The relaxed crystal is itself among the listed phases, one from the Materials Project, and the Materials Project or the COD lists a sample in its space group.", "The magnetic order is undecided, since the lowest states are too close to rank with confidence. DFT often gives a metal weak moments that the real one lacks, so this one's may not be real.", "In its magnetic order, a distortion strains the crystal by up to 0.5% and shifts atoms by up to 0.02 Å, which is averaged out in the structure that is given.", "It has no gap, as the valence and conduction bands overlap, by at least 0.40 eV."]}, "run_times": {"relaxation_and_ground_state": ["r²SCAN single point, 5 runs (8 atoms): from 4 s (432 k-points, light settings) to 3.5 min (432 k-points, spin-polarised, light settings) on 4 vCPUs (AMD EPYC), summing to 5.9 min.", "r²SCAN single point, 6 runs (spin-polarised): from 54 s (16 atoms, 6×6×6 k-mesh, light settings) to 5.8 min (16 atoms, 216 k-points, light settings) on 16 vCPUs, summing to 13 min.", "r²SCAN relaxation, 3 runs (spin-polarised): from 35 s (8 atoms, 432 k-points, 4 steps) to 2.6 min (16 atoms, 6×6×6 k-mesh, 6 steps) on 16 vCPUs (AMD EPYC), summing to 4.1 min.", "r²SCAN single point with band energies, 3 runs (16 atoms, 8×8×8 k-mesh, spin-polarised): from 74 s (bands at 6 k-points) to 2.4 min (bands at 172 k-points) on 16 vCPUs (AMD EPYC), summing to 4.9 min.", "Together these used 6.2 vCPU-hours."]}}